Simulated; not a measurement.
{"material": "bilayer NiTe", "family": "van der Waals bilayers", "design": {"layer": "NiTe"}, "joint": "bilayer NiTe", "method": "Two layers in vacuum, at 0 K, with their atoms and lattice relaxed in r²SCAN+rVV10 (PAW, 500 eV, and 700 eV for the lattice). They are also pressed up to 1.2 Å closer and relaxed again, and the lower minimum is kept. Stiffnesses are those between the layers' centres of mass, with each plane of atoms free to move as a whole, and that for shear is the mean of two directions. The parted layers keep the joint's lattice. Where a crystal has two unlike gaps that alternate, only one is calculated. Band gaps are found on a k-mesh, where any spin–orbit shift is r²SCAN's, and any shift to HSE06 is interpolated from a mesh that may be coarser. Energies and forces have no spin–orbit coupling or dipole correction. No other stacking, magnetic order or charge-density wave is sought.", "check_against_measurements": {"summary": "Against the shear modes of few-layer graphene, hBN and 18 stacks of chalcogenides, measured by Raman scattering or pump and probe, the mean shear stiffness was 38% off in a change between two of them, and it met the check's bar only without Bi₂Te₃ (Zhao et al., 2014), which had been set aside beforehand. It was too low in every case, and by 26 to 62% in the tellurides, among them MnBi₂Te₄ (Bartram et al., 2022), the only magnet or ternary, and one crystal's softer direction was threefold off (Froehlicher et al., 2017). Against breathing modes the normal stiffness was too low in 17 of 20 crystals, and most of its error is from Bi₂Te₃ and MnBi₂Te₄, whose measurements others contradict. The gap was 0.15 Å wider on average than 26 bulk crystals' (Crystallography Open Database), or 0.08 Å without the four whose outermost atoms are pnictogens. The work of separation missed its bar, and at 0.19 J/m² off in a change did no better than predicting none.", "properties": {"shear stiffness": {"bar": "met", "least_change_taken_as_resolved": "40%"}, "normal stiffness": {"bar": "missed, with an error in a change of 76% on all 20 crystals, against a bar of 28%, and 104% for predicting no change", "least_change_taken_as_resolved": "80%"}, "gap between the layers": {"bar": "missed, with an error in a change of 0.33 Å, against a bar of 0.15, and 0.64 for predicting no change", "least_change_taken_as_resolved": "0.35 Å"}}, "failed": {"work of separation": "an error in a change of 0.19 J/m², against a bar of 0.10 and 0.19 for predicting no change"}}, "start": "The layers began as they lie in a library's structure of the crystal, which a learned potential had relaxed. Their gap began at 3.10 Å. Once relaxed, they were pressed 1.2 Å closer and relaxed again, which led to the same energy, within 0.002 J/m².", "spins": "The spins began parallel. The cell's moment is 0.00 μB.", "k_mesh": [16, 16], "values": {"normal_stiffness_GPa_per_nm": 106.3, "breathing_mode_per_cm": 34.7, "breathing_mode_share_of_rigid_motion": 1.0, "shear_stiffness_GPa_per_nm": 30.0, "shear_modes_per_cm": [18.4, 18.4], "gap_between_outermost_nuclei_angstrom": 2.972, "nearest_atoms": "Te–Te", "nearest_distance_angstrom": 3.69, "work_of_separation_J_per_m2": 0.603, "rigid_pull_angstrom_and_J_per_m2": [[-0.358, 0.1039], [-0.178, 0.0216], [0.002, 0.0], [0.182, 0.0161], [0.362, 0.0541], [0.542, 0.1036], [0.722, 0.1576], [0.902, 0.2116], [1.082, 0.2627]], "one_layer_as_it_lies_in_the_joint": {"method": "r²SCAN+rVV10 without spin–orbit coupling", "band_gap_eV": 0}, "bilayer": {"method": "r²SCAN+rVV10 without spin–orbit coupling", "band_gap_eV": 0}}, "structure_before_relaxing": {"lattice_angstrom": [[3.8603, 0.0, 0.0], [-1.9302, 3.3431, 0.0], [0.0, 0.0, 25.92]], "symbols": ["Ni", "Te", "Ni", "Te", "Ni", "Te", "Ni", "Te"], "positions_angstrom": [[0.0, 0.0, 8.907], [1.93, 1.114, 7.824], [1.93, 1.114, 10.327], [0.0, 0.0, 11.409], [1.93, 1.114, 15.593], [0.0, 2.229, 14.511], [0.0, 2.229, 17.013], [1.93, 1.114, 18.096]], "layer": [0, 0, 0, 0, 1, 1, 1, 1]}, "structure": {"lattice_angstrom": [[3.798, 0.0, 0.0], [-1.899, 3.2892, 0.0], [0.0, 0.0, 25.92]], "symbols": ["Ni", "Te", "Ni", "Te", "Ni", "Te", "Ni", "Te"], "positions_angstrom": [[0.0, 0.0, 8.943], [1.899, 1.096, 7.802], [1.899, 1.096, 10.32], [0.0, 0.0, 11.473], [1.899, 1.096, 15.598], [0.0, 2.193, 14.445], [0.0, 2.193, 16.975], [1.899, 1.096, 18.116]], "layer": [0, 0, 0, 0, 1, 1, 1, 1]}, "run_times": ["r²SCAN+rVV10 relaxation of the lattice in the DFT code, 2 runs (8 atoms): 99 to 165 s each on 16 vCPUs (Intel Xeon).", "r²SCAN+rVV10 relaxation, 3 runs (4 to 8 atoms): 21 to 57 s each on 16 vCPUs (AMD EPYC, Intel Xeon).", "r²SCAN+rVV10 single points, 19 runs (8 atoms): 41 to 300 s each on 16 vCPUs (AMD EPYC, Intel Xeon).", "r²SCAN+rVV10 band edges, 2 runs (4 to 8 atoms): 38 to 53 s each on 16 vCPUs (Intel Xeon)."]}